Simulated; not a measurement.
{"formula": "CdBeSe2", "space_group": "I-42d", "property": "Bader charges", "method": {"name": "r²SCAN, with Bader's analysis of the density", "program": "our DFT code", "known_error": "In our tests on over 100 crystals, our DFT code's and VASP's mean charges of an element differed by 0.01 e in the median, and by about 0.3 e at most, in perchlorates, where our DFT code's match a calculation with all the electrons."}, "notes": ["A Bader charge is not an oxidation state: in a salt it's usually smaller, and in an alloy it also counts how the atoms share the space.", "Our own script averages the atoms' charges, and gives any maximum of the density on a bond between two like atoms of a non-metal or metalloid to those atoms.", "The remaining notes are on the crystal's structure and ground state.", "The gap in r²SCAN is typically 20 to 30% too narrow, by our tests."], "structure": {"cell": {"a": 5.731, "c": 10.8}, "sites": [["Cd", "4a", 0, 0, 0], ["Be", "4b", 0, 0, 0.5], ["Se", "8d", 0.3088, 0.25, 0.125]], "relaxed_in": "r²SCAN", "starting_structure": "a calculated one from the Alexandria database"}, "values": {"mean_charges_e": {"Cd": 0.81, "Be": 1.64, "Se": -1.22}, "mean_basin_volumes_Å3": {"Cd": 21.1, "Be": 2.4, "Se": 32.6}}, "ground_state": {"method": "r²SCAN", "program": "our DFT code", "energy_above_hull_meV_per_atom": 29, "magnetic_order": "none"}, "run_times": {"this_property": ["Our DFT code, r²SCAN single point with Bader charges (8 atoms, 245 k-points): 17 s on 4 vCPUs (AMD EPYC)."]}}